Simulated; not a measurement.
{"formula": "LaPdIrO6", "space_group": "P-31c", "property": "band gap", "method": {"name": "HSE06, without phonons or spin–orbit coupling", "program": "dft", "known_error": "In our one test on a magnet of a 4d or 5d metal HSE06's gap was about 2 eV wider than the measured one, and in 44 magnetic insulators of 3d metals it missed by 0.7 eV on average."}, "notes": ["HSE06 with spin–orbit coupling isn't set up here for magnets.", "Spin–orbit coupling, which is left out, may change this gap.", "An atomic sphere holds only a third to three quarters of a 4d or 5d ion's spin.", "The remaining notes are on the crystal's structure and ground state.", "The ground state's two gaps alone don't show whether spin–orbit coupling has inverted the bands.", "The magnetic orders were compared without spin–orbit coupling, which is strong on Ir, and can change which is lowest.", "r²SCAN can choose the wrong magnetic order, or give one to a crystal that really has none."], "caution": "Some of these results are doubtful; see the notes after them.", "structure": {"cell": {"a": 5.227, "c": 10.296}, "sites": [["La", "2b", 0, 0, 0], ["Pd", "2c", "1/3", "2/3", 0.25], ["Ir", "2d", "2/3", "1/3", 0.25], ["O", "12i", 0.006, 0.3711, 0.6451]], "relaxed_in": "r²SCAN", "starting_structure": "a calculated one from the Alexandria database"}, "values": {"band_gap_eV": 1.5, "gap_type": "indirect", "valence_top_at": "L", "conduction_bottom_at": "A", "least_direct_gap_eV": 1.58, "least_direct_gap_at": "L", "band_gap_with_spin_orbit_eV": null, "sizes_of_the_largest_moments_within_atomic_spheres_μB": {"Ir": 0.89, "O": 0.11}}, "ground_state": {"method": "r²SCAN", "program": "dft", "energy_above_hull_meV_per_atom": 19, "band_gap_eV": 0.39, "band_gap_with_spin_orbit_eV": 0.1, "magnetic_order": "antiferromagnetic"}, "notes_on_the_results": {"notes": ["HSE06 can hold up moments and open a false gap in a compound of a 4d or 5d metal that is really a metal, as many ruthenates and molybdates are."]}, "run_times": {"this_property": ["HSE06 single point (18 atoms, 32 k-points, spin-polarised): 41 s on 16 vCPUs (AMD EPYC)."]}}